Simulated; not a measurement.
{"formula": "CrTiTaO6", "space_group": "P4_2nm", "property": "phonon spectrum", "method": {"name": "harmonic phonons by finite displacements in r²SCAN+U", "program": "The DFT code for the forces and phonopy 4.13 for the interpolation, with our own scripts for the force constants and sums", "known_error": "In our tests of r²SCAN on magnetic insulators, mostly with a U, the highest optical frequency at Γ, without any longitudinal shift, was typically 1% from the measured one and at worst 35% (17 crystals), and the entropy, which lacks the spins' part, up to 22% too low (4)."}, "notes": ["The force constants are from frozen waves at 8 distinct wavevectors, on a superlattice that is at least 9 Å across.", "Its magnetic state has less symmetry than its space group, as has any distortion that comes with it, which can split modes, and where it makes two kinds of one named point, the softer is listed.", "The LO–TO splitting is from Born charges and ε∞ found by perturbation theory with PBEsol+U, on the crystal as relaxed in PBEsol+U, with a U of 2.8 eV on Cr, so the longitudinal modes and the highest frequency are less sure than the rest.", "On a superlattice under 10 Å across the displacements may be off by 5% or more, since it has few of the long waves on which they rest.", "The sums over the modes are given whether or not the crystal survives to each temperature, and leave out anharmonicity, thermal expansion and the spins' part.", "An instability between the calculated wavevectors could be missed, as could a weak one to a uniform strain.", "The Debye temperature is that of a Debye spectrum with the same mean frequency, and can lie far from the usual one, which rests on the sound waves.", "The dispersion's lines are in the reciprocal axes of the conventional cell, and run from Γ up to the wave that doubles the primitive cell. A point with * is interpolated, which is least sure for the lowest branches, and can make a real mode imaginary. At ζ = 0 the longitudinal modes have their shift for that direction. On a superlattice under 10 Å across, a low mode with * can be off by half or more, as one was in our test of HfVGe. The moments make some equivalent directions unlike. Each line is only one of those, and its indices don't say which.", "The values leave out spin–orbit coupling.", "The remaining notes are on the crystal's structure and ground state.", "In our tests on oxides, the gap in r²SCAN with a U missed measured ones by 0.5 eV on average, and was about as often too wide as too narrow.", "r²SCAN+U can choose the wrong magnetic order, or give one to a crystal that really has none."], "structure": {"cell": {"a": 4.631, "c": 9.005}, "sites": [["Cr", "2a", 0, 0, 0], ["Ti", "2a", 0, 0, 0.3313], ["Ta", "2a", 0, 0, 0.667], ["O", "4c", 0.1951, 0.1951, 0.4992], ["O", "4c", 0.1949, 0.1949, 0.1687], ["O", "4c", 0.1985, 0.1985, 0.8316]], "relaxed_in": "r²SCAN+U (U = 1 eV on Cr and 1.4 eV on Ti)", "starting_structure": "a calculated one from the Materials Project"}, "values": {"has_imaginary_modes": false, "highest_frequency_cm-1": 845, "optical_frequencies_at_gamma_cm-1": [40, 40, 145, 146, 178, 178, 205, 206, 225, 242, 249, 267, 267, 283, 286, 286, 311, 311, 334, 334, 337, 347, 347, 359, 364, 388, 397, 397, 397, 430, 437, 457, 457, 480, 480, 494, 494, 528, 533, 533, 534, 570, 580, 580, 628, 641, 691, 704, 723, 810, 845], "frequencies_at_zone_boundary_cm-1": {"M": [34, 34, 86, 86, 110, 110, 171, 171, 189, 189, 245, 245, 272, 272, 274, 274, 297, 297, 306, 306, 320, 320, 323, 323, 337, 337, 362, 362, 381, 381, 391, 391, 416, 416, 481, 481, 485, 485, 493, 493, 504, 504, 515, 515, 551, 551, 586, 586, 704, 704, 763, 763, 815, 815], "Z": [45, 45, 69, 69, 139, 139, 142, 142, 172, 172, 206, 206, 252, 252, 271, 271, 292, 292, 311, 311, 317, 317, 328, 328, 345, 345, 394, 394, 408, 408, 417, 417, 455, 455, 476, 476, 479, 479, 493, 493, 530, 530, 560, 560, 581, 581, 635, 635, 685, 685, 735, 735, 831, 831], "A": [49, 49, 87, 87, 150, 150, 153, 156, 229, 229, 249, 249, 254, 254, 257, 257, 271, 271, 276, 277, 301, 303, 325, 326, 362, 362, 385, 385, 395, 403, 404, 406, 430, 431, 464, 472, 472, 476, 491, 491, 514, 514, 518, 518, 533, 533, 590, 591, 698, 707, 767, 767, 808, 816], "X": [64, 64, 123, 123, 136, 136, 188, 188, 192, 192, 204, 204, 257, 257, 262, 262, 280, 280, 306, 306, 320, 320, 334, 334, 348, 348, 381, 381, 388, 388, 412, 412, 440, 440, 457, 457, 478, 478, 512, 512, 546, 546, 565, 565, 580, 580, 628, 629, 683, 683, 742, 742, 823, 823], "R": [77, 77, 116, 116, 143, 143, 179, 179, 192, 192, 227, 227, 244, 244, 257, 257, 281, 281, 303, 303, 312, 312, 326, 326, 338, 339, 383, 383, 399, 399, 429, 429, 444, 444, 466, 466, 476, 476, 504, 504, 546, 546, 568, 568, 576, 577, 627, 627, 679, 679, 752, 752, 815, 815]}, "dispersion_cm-1": {"(ζ, 0, 0)": {"ζ = 0": [0, 0, 0, 40, 40, 145, 146, 178, 179, 205, 225, 231, 242, 249, 267, 276, 283, 286, 303, 311, 329, 334, 337, 342, 347, 359, 364, 384, 388, 397, 397, 418, 430, 437, 457, 461, 480, 481, 494, 507, 528, 533, 534, 570, 577, 580, 628, 641, 691, 704, 723, 764, 810, 845], "ζ = 1/4*": [54, 61, 77, 98, 112, 130, 168, 180, 180, 195, 211, 230, 240, 248, 260, 271, 286, 308, 309, 312, 316, 324, 332, 336, 341, 361, 367, 368, 391, 412, 415, 420, 424, 426, 457, 457, 479, 481, 506, 510, 536, 539, 545, 557, 582, 593, 627, 635, 691, 692, 719, 768, 810, 838], "ζ = 1/2": [64, 64, 123, 123, 136, 136, 188, 188, 192, 192, 204, 204, 257, 257, 262, 262, 280, 280, 306, 306, 320, 320, 334, 334, 348, 348, 381, 381, 388, 388, 412, 412, 440, 440, 457, 457, 478, 478, 512, 512, 546, 546, 565, 565, 580, 580, 628, 629, 683, 683, 742, 742, 823, 823]}, "(ζ, ζ, 0)": {"ζ = 0": [0, 0, 0, 40, 40, 145, 146, 178, 179, 205, 225, 231, 242, 249, 267, 276, 283, 286, 303, 311, 329, 334, 337, 342, 347, 359, 364, 384, 388, 397, 397, 418, 430, 437, 457, 461, 480, 481, 494, 507, 528, 533, 534, 570, 577, 580, 628, 641, 691, 704, 723, 764, 810, 845], "ζ = 1/4*": [49, 62, 78, 98, 121, 137, 167, 187, 193, 203, 219, 222, 242, 261, 263, 274, 289, 298, 298, 302, 307, 328, 332, 337, 352, 357, 366, 368, 384, 401, 407, 414, 415, 432, 451, 472, 475, 485, 505, 507, 521, 530, 546, 549, 577, 586, 600, 616, 678, 712, 728, 776, 819, 829], "ζ = 1/2": [34, 34, 86, 86, 110, 110, 171, 171, 189, 189, 245, 245, 272, 272, 274, 274, 297, 297, 306, 306, 320, 320, 323, 323, 337, 337, 362, 362, 381, 381, 391, 391, 416, 416, 481, 481, 485, 485, 493, 493, 504, 504, 515, 515, 551, 551, 586, 586, 704, 704, 763, 763, 815, 815]}, "(0, 0, ζ)": {"ζ = 0": [0, 0, 0, 40, 40, 145, 146, 178, 178, 205, 206, 225, 249, 267, 267, 283, 286, 286, 303, 311, 311, 334, 334, 347, 347, 359, 364, 388, 391, 397, 397, 430, 437, 457, 457, 480, 480, 494, 494, 528, 533, 533, 534, 570, 580, 580, 628, 640, 676, 691, 723, 732, 812, 845], "ζ = 1/4*": [35, 35, 50, 50, 78, 153, 156, 160, 160, 200, 206, 206, 259, 272, 272, 276, 284, 286, 286, 315, 315, 331, 331, 344, 346, 346, 376, 396, 402, 402, 402, 427, 449, 456, 456, 480, 480, 493, 493, 506, 531, 531, 549, 566, 580, 581, 630, 638, 679, 689, 729, 734, 818, 841], "ζ = 1/2": [45, 45, 69, 69, 139, 139, 142, 142, 172, 172, 206, 206, 252, 252, 271, 271, 292, 292, 311, 311, 317, 317, 328, 328, 345, 345, 394, 394, 408, 408, 417, 417, 455, 455, 476, 476, 479, 479, 493, 493, 530, 530, 560, 560, 581, 581, 635, 635, 685, 685, 735, 735, 831, 831]}}, "density_of_states": {"bin_width_cm-1": 50, "percent_of_modes": [1, 5, 6, 6, 8, 9, 13, 7, 8, 9, 9, 6, 3, 3, 3, 2, 4]}, "mean_frequency_cm-1": 392, "mean_frequency_by_element_cm-1": {"Cr": 308, "Ti": 293, "Ta": 158, "O": 462}, "debye_temperature_of_the_mean_frequency_K": 752, "widest_gap_cm-1": 31, "branch_groups": [{"branches": 48, "range_cm-1": [0, 641], "kinetic_energy_percent": {"O": 63, "Ta": 12, "Cr": 12, "Ti": 12}}, {"branches": 2, "range_cm-1": [672, 712], "kinetic_energy_percent": {"O": 95}}, {"branches": 2, "range_cm-1": [719, 778], "kinetic_energy_percent": {"O": 93}}, {"branches": 2, "range_cm-1": [808, 845], "kinetic_energy_percent": {"O": 96}}], "zero_point_energy_meV_per_atom": 72.9, "vibrational_free_energy_meV_per_atom": {"50 K": 73, "100 K": 72, "200 K": 64, "298 K": 51, "600 K": -27, "1000 K": -184}, "vibrational_entropy_J_per_K_mol_atoms": {"50 K": 1.0, "100 K": 3.5, "200 K": 10.3, "298 K": 16.8, "600 K": 31.4, "1000 K": 43.5}, "isochoric_heat_capacity_J_per_K_mol_atoms": {"50 K": 2.0, "100 K": 6.1, "200 K": 13.9, "298 K": 18.3, "600 K": 22.9, "1000 K": 24.2}, "isochoric_specific_heat_at_298_K_J_per_g_K": 0.437, "mean_on_site_force_constant_N_per_m": {"Cr": 333, "Ti": 297, "Ta": 430, "O": 230}, "rms_displacement_along_one_axis_at_298_K_Å": {"Cr": 0.054, "Ti": 0.077, "Ta": 0.068, "O": 0.069}, "rms_displacement_along_one_axis_at_0_K_Å": {"Cr": 0.035, "Ti": 0.041, "Ta": 0.03, "O": 0.052}, "rms_displacement_by_axis_at_298_K_Å": {"Cr": {"c": 0.051, "perpendicular to c": 0.056}, "Ti": {"c": 0.067, "perpendicular to c": 0.082}, "Ta": {"c": 0.06, "perpendicular to c": 0.072}, "O": {"c": 0.064, "perpendicular to c": 0.072}}}, "ground_state": {"method": "r²SCAN+U", "program": "dft", "energy_above_hull_meV_per_atom": 0, "magnetic_order": "antiferromagnetic"}, "notes_on_the_results": {"notes": ["The optical frequencies at Γ are without the shift of the longitudinal modes, which takes none above the highest.", "The zone's boundary is listed only where a wave doubles the cell. The softest mode there has 75% of its kinetic energy on Ta and 23% on Ti, and moves the atoms mostly perpendicular to c.", "The forces are those of its calculated antiferromagnetic order at 0 K."]}, "run_times": {"this_property": ["r²SCAN+U single point, 245 runs (spin-polarised): from 26 s (36 atoms, 64 k-points) to 2.2 min (72 atoms, 32 k-points) on 16 vCPUs, summing to 4.4 h.", "PBEsol+U single point (36 atoms, 24 k-points, spin-polarised): 29 s on 4 vCPUs (AMD EPYC).", "PBEsol+U single point (36 atoms, 108 k-points, spin-polarised): 29 s on 16 vCPUs (AMD EPYC).", "PBEsol+U relaxation (36 atoms, 24 k-points, spin-polarised, 5 steps): 18 s on 16 vCPUs (AMD EPYC).", "PBEsol+U single point with band energies, 3 runs (36 atoms, 108 k-points, spin-polarised): from 32 s (bands at 10 k-points) to 78 s (bands at 71 k-points) on 16 vCPUs (AMD EPYC), summing to 2.9 min.", "PBEsol+U DFPT permittivity and Born charges with their ground state (36 atoms, 54 k-points, further k-points of its own for the field's response, spin-polarised): 93 s on 16 vCPUs (AMD EPYC).", "phonopy, phonon spectrum and thermal properties from given force constants (18 atoms): 5 s on 4 vCPUs (AMD EPYC).", "phonopy, phonon density of states from given force constants (18 atoms): 3 s on 4 vCPUs (AMD EPYC).", "phonopy, phonon dispersion from given force constants (18 atoms): 2 s on 4 vCPUs (AMD EPYC).", "Together these used 71 vCPU-hours."]}}